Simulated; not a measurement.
{"formula": "Ag6Au5Zn", "space_group": "Immm", "property": "optical response and colour of a metal", "method": {"name": "r²SCAN", "program": "dft", "known_error": "In our tests on 21 metals, its reflectance near 633 nm missed the measured one by 4 percentage points in the median, but by 19 to 28 in copper, TiN and AuAl₂, and in an earlier test by 38 in VN."}, "notes": ["The spectrum is that of independent particles, without local fields or spin–orbit coupling. The free electrons' damping isn't calculated, but taken as 0.1 eV. The transitions between bands are smeared by 0.1 eV, and their lifetimes, which would smooth peaks and dips, are left out.", "A reflectance is a flat surface's at normal incidence, and the colour is that of its mirror reflection in daylight. They and ε are means over polarisations. The film is free-standing and has that mean ε, and the sunlight is AM1.5G. The sphere is far smaller than the wavelength, and a value for a range is a mean over photon energy.", "r²SCAN puts the filled d bands of Ag and Au too high, so any transitions from them begin too low, in a true metal by some tenths of an eV.", "The lowest plasmon is taken as the first energy at which ε₁ rises through zero with an ε₂ under 2, or under 5 if that zero is sharp."], "values": {"unscreened_plasma_energy_of_free_electrons_eV": 7.97, "least_unscreened_plasma_energy_over_polarisations_eV": 7.64, "polarisation_of_plasmon_and_onset": "none, as they are those of the mean ε", "lowest_plasmon_eV": null, "interband_onset_eV": null, "reflectance_percent": {"450 nm": 55, "550 nm": 85, "633 nm": 92, "650 nm": 93}, "permittivity_at_633_nm": {"ε1": -16, "ε2": 2.9}, "interband_ε2": {"0.5 eV": 55, "0.75 eV": 17, "1 eV": 11, "1.25 eV": 8.7, "1.5 eV": 4.3, "2 eV": 2.0, "3 eV": 5.0, "5 eV": 4.3}, "plasmonic_quality_−ε1/ε2_at_633_nm": 5.6, "colour_CIELAB": {"L*": 93, "a*": -1, "b*": 22, "C*": 22}, "sunlight_absorbed_by_an_opaque_piece_percent": 15, "daylight_through_a_10_nm_film_percent": 55, "width_of_hyperbolic_range_eV": 0.0, "absorption_of_a_small_sphere_in_water_um2_per_um3": {"400 to 700 nm": 35, "700 to 1350 nm": 0.89}, "mean_interband_ε2_from_800_to_2500_nm": 15}, "structure": {"cell": {"a": 4.027, "b": 8.385, "c": 12.163}, "sites": [["Ag", "4g", 0, 0.2483, 0], ["Ag", "8l", 0, 0.2497, 0.3338], ["Au", "2b", 0, 0.5, 0.5], ["Au", "4i", 0, 0, 0.1697], ["Au", "4j", 0.5, 0, 0.3432], ["Zn", "2c", 0.5, 0.5, 0]], "relaxed_in": "r²SCAN", "starting_structure": "a calculated one from the Alexandria database"}, "ground_state": {"method": "r²SCAN", "program": "dft", "energy_above_hull_meV_per_atom": 18, "magnetic_order": "none"}, "notes_on_the_results": {"notes": ["The free electrons' plasma energy is 7.97 eV (8.0 along a, 7.6 along b and 8.3 along c). The mean ε₁ first rises through zero at 6.37 eV, but with an ε₂ of 3.1 that is too damped to count as a plasmon. With such a loss a zero counts only if its width is under a fifth of its energy, and this one's width is more than that energy. The mean ε has no plasmon up to 23 eV.", "Up to 8 eV, the mean ε₂ of the transitions between bands has a local peak of 5.4 at 3.3 eV. It is already over 1 at 0.3 eV, the lowest energy that is looked at, so no onset is given.", "At 633 nm, depending on the polarisation, it reflects 94% along a, 89% along b and 94% along c, a contrast of 5 points.", "The absorption of a small sphere of it in water has no strong, clear peak between 0.5 and 5 eV, but rises to 92 μm² per μm³ by 5 eV. The sphere's plasmon needs ε₁ near −3.5 and a small ε₂.", "From 6.24 eV to 6.53 eV, ε₁ is negative for one polarisation and positive for another. But to count as hyperbolic it has to be larger in size than ε₂ in both, and no such range is 0.05 eV wide. Within that stretch it comes nearest at 6.34 eV, where ε is −0.09 + 3.1i along a, 0.09 + 3.1i along b and −0.06 + 3.1i along c."]}, "run_times": {"this_property": ["r²SCAN single point with independent-particle optics (12 atoms, 288 k-points, 72-point k-mesh for the optics, 175 bands, k·p interpolation between the k-points): 2.1 min on 4 vCPUs (AMD EPYC)."]}}